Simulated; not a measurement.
{"formula": "C10H11N3O2", "space_group": "P-1", "property": "electric field gradients and quadrupole couplings", "method": {"name": "r²SCAN+rVV10", "program": "dft", "known_error": "In our tests on 74 crystals, 83 quadrupole couplings of various elements lay typically 10% from the measured ones, and within 25% four times in five, though small ones can be far off."}, "notes": ["The gradients are for atoms at rest. Vzz is the tensor's principal value of largest size. A coupling is the size of eQVzz/h, for the isotope's tabulated quadrupole moment Q (Stone, IAEA, INDC(NDS)-0833, 2021). A site's number counts its element's sites in the structure's order.", "Our tests had no ²H, and no ¹⁴N in a molecule. Where water or a CH₃, NH₃ or NH₄ group turns, a measured coupling is an average, and can be far smaller."], "caution": "Some of these results are doubtful; see the notes after them.", "values": {"sites": {"C1": {"Vzz_1e21_V_per_m2": 2.85, "asymmetry": 0.48}, "C2": {"Vzz_1e21_V_per_m2": 2.34, "asymmetry": 0.58}, "C3": {"Vzz_1e21_V_per_m2": 3.32, "asymmetry": 0.35}, "C4": {"Vzz_1e21_V_per_m2": 0.56, "asymmetry": 0.46}, "C5": {"Vzz_1e21_V_per_m2": -2.52, "asymmetry": 0.73}, "C6": {"Vzz_1e21_V_per_m2": 2.69, "asymmetry": 0.42}, "C7": {"Vzz_1e21_V_per_m2": 2.28, "asymmetry": 0.19}, "C8": {"Vzz_1e21_V_per_m2": 2.21, "asymmetry": 0.63}, "C9": {"Vzz_1e21_V_per_m2": 3.73, "asymmetry": 0.07}, "C10": {"Vzz_1e21_V_per_m2": 3.11, "asymmetry": 0.41}, "H1": {"Vzz_1e21_V_per_m2": 2.86, "asymmetry": 0.06, "isotope": "2H", "quadrupole_coupling_size_MHz": 0.197, "highest_NQR_line_MHz": 0.151}, "H2": {"Vzz_1e21_V_per_m2": 2.58, "asymmetry": 0.08, "isotope": "2H", "quadrupole_coupling_size_MHz": 0.179, "highest_NQR_line_MHz": 0.137}, "H3": {"Vzz_1e21_V_per_m2": 3.17, "asymmetry": 0.17, "isotope": "2H", "quadrupole_coupling_size_MHz": 0.219, "highest_NQR_line_MHz": 0.174}, "H4": {"Vzz_1e21_V_per_m2": 2.75, "asymmetry": 0.03, "isotope": "2H", "quadrupole_coupling_size_MHz": 0.19, "highest_NQR_line_MHz": 0.144}, "H5": {"Vzz_1e21_V_per_m2": 2.79, "asymmetry": 0.04, "isotope": "2H", "quadrupole_coupling_size_MHz": 0.193, "highest_NQR_line_MHz": 0.147}, "H6": {"Vzz_1e21_V_per_m2": 2.8, "asymmetry": 0.05, "isotope": "2H", "quadrupole_coupling_size_MHz": 0.193, "highest_NQR_line_MHz": 0.148}, "H7": {"Vzz_1e21_V_per_m2": 2.92, "asymmetry": 0.08, "isotope": "2H", "quadrupole_coupling_size_MHz": 0.202, "highest_NQR_line_MHz": 0.155}, "H8": {"Vzz_1e21_V_per_m2": 2.9, "asymmetry": 0.06, "isotope": "2H", "quadrupole_coupling_size_MHz": 0.201, "highest_NQR_line_MHz": 0.154}, "H9": {"Vzz_1e21_V_per_m2": 2.78, "asymmetry": 0.06, "isotope": "2H", "quadrupole_coupling_size_MHz": 0.192, "highest_NQR_line_MHz": 0.147}, "H10": {"Vzz_1e21_V_per_m2": 2.9, "asymmetry": 0.04, "isotope": "2H", "quadrupole_coupling_size_MHz": 0.201, "highest_NQR_line_MHz": 0.152}, "H11": {"Vzz_1e21_V_per_m2": 2.77, "asymmetry": 0.04, "isotope": "2H", "quadrupole_coupling_size_MHz": 0.191, "highest_NQR_line_MHz": 0.145}, "O1": {"Vzz_1e21_V_per_m2": -20.6, "asymmetry": 0.93, "isotope": "17O", "quadrupole_coupling_size_MHz": 12.7, "highest_NQR_line_MHz": 3.41}, "O2": {"Vzz_1e21_V_per_m2": -21.1, "asymmetry": 0.85, "isotope": "17O", "quadrupole_coupling_size_MHz": 13.1, "highest_NQR_line_MHz": 3.55}, "N1": {"Vzz_1e21_V_per_m2": -10.6, "asymmetry": 0.41, "Vzz_axis": "at 41° to its shortest bond (to C)", "isotope": "14N", "quadrupole_coupling_size_MHz": 5.22, "highest_NQR_line_MHz": 4.45}, "N2": {"Vzz_1e21_V_per_m2": -7.8, "asymmetry": 0.68, "Vzz_axis": "at 89° to the line to its nearest atom, an H", "isotope": "14N", "quadrupole_coupling_size_MHz": 3.86, "highest_NQR_line_MHz": 3.54}, "N3": {"Vzz_1e21_V_per_m2": 1.92, "asymmetry": 0.93, "Vzz_axis": "at 31° to its shortest bond (to O)", "isotope": "14N", "quadrupole_coupling_size_MHz": 0.949, "highest_NQR_line_MHz": 0.933}}}, "structure": {"cell": {"a": 4.167, "b": 11.225, "c": 11.642, "alpha": 114.96, "beta": 99.28, "gamma": 95.86}, "sites": [["C", "2i", 0.0064, 0.1808, 0.301], ["C", "2i", 0.0481, 0.216, 0.1988], ["C", "2i", 0.205, 0.1499, 0.1055], ["C", "2i", 0.2538, 0.1867, 0.0003], ["C", "2i", 0.3146, 0.717, 0.4209], ["C", "2i", 0.393, 0.7595, 0.3277], ["C", "2i", 0.397, 0.4412, 0.7837], ["C", "2i", 0.3893, 0.5921, 0.4067], ["C", "2i", 0.4689, 0.4839, 0.6916], ["C", "2i", 0.4654, 0.3204, 0.7729], ["H", "2i", 0.0505, 0.6974, 0.7995], ["H", "2i", 0.1007, 0.0942, 0.303], ["H", "2i", 0.1089, 0.8757, 0.5255], ["H", "2i", 0.1317, 0.1061, 0.9042], ["H", "2i", 0.1578, 0.2771, 0.0116], ["H", "2i", 0.3071, 0.065, 0.1071], ["H", "2i", 0.284, 0.5015, 0.8609], ["H", "2i", 0.3265, 0.5579, 0.4755], ["H", "2i", 0.4144, 0.5784, 0.6973], ["H", "2i", 0.4109, 0.2825, 0.8403], ["H", "2i", 0.5165, 0.2029, -0.0011], ["O", "2i", 0.176, 0.9503, 0.4109], ["O", "2i", 0.4362, 0.9217, 0.2568], ["N", "2i", 0.1401, 0.7474, 0.6113], ["N", "2i", 0.176, 0.7889, 0.5198], ["N", "2i", 0.333, 0.8831, 0.3316]], "relaxed_in": "r²SCAN+rVV10", "starting_structure": "a measured one from the Crystallography Open Database"}, "ground_state": {"method": "r²SCAN+rVV10", "program": "dft", "energy_above_hull_meV_per_atom": 362, "magnetic_order": "none"}, "notes_on_the_results": {"notes": ["By Löwdin's projections, N1's p orbital along the axis of Vzz holds 1.57 electrons, and the two across it 1.10 each on average; N2's p orbital along the axis of Vzz holds 1.55 electrons, and the two across it 1.18 each on average; N3's p orbital along the axis of Vzz holds 0.97 electrons, and the two across it 1.15 each on average. These counts move charge from anions to cations, so they compare only between sites with like neighbours, and to about 0.03 electron. In our tests such counts followed large changes of a gradient, but not always those of about 10%.", "Where the asymmetry is near 1, Vzz's sign and axis say little.", "The remaining notes are on the crystal's structure and ground state.", "Its volume ends 9% smaller than in the measured structure from which it began. The calculation leaves out thermal and zero-point expansion.", "In our tests on crystals of molecules, so narrow a gap in r²SCAN+rVV10 was typically 25 to 40% narrower than HSE06's, which may itself be too narrow."]}, "run_times": {"this_property": ["r²SCAN+rVV10 single point with electric field gradients (52 atoms, 90 k-points): 30 s on 16 vCPUs (Intel Xeon).", "r²SCAN+rVV10 single point (52 atoms, 90 k-points): 40 s on 16 vCPUs (Intel Xeon).", "Together these used 19 vCPU-minutes."]}}